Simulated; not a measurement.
{"formula": "Cu2AgZn2Al2", "space_group": "C2/m", "property": "plasma frequency and Fermi velocity", "method": {"name": "r²SCAN", "program": "The DFT code and BoltzTraP2 26.3.1", "known_error": "In our tests on 28 metals, its plasma frequencies missed the measured ones by 13% in the median and were mostly too high, most of all in the magnets Fe and FeSn, at 1.7 and 2.6 times the measured."}, "notes": ["BoltzTraP2 interpolated the bands from 1614 irreducible k-points. The sums over the Fermi surface are at 300 K, without spin–orbit coupling. The plasma frequency is Drude's, unscreened. All electrons are taken to have one mean free path λ, which isn't calculated. Correlations that make electrons heavier are left out."], "values": {"plasma_frequency_eV": 7.31, "rms_fermi_velocity_1e5_m_per_s": 10.2, "resistivity_times_mean_free_path_1e-16_ohm_m2": 10.2, "lowest_plasma_frequency_eV": 6.25, "highest_plasma_frequency_eV": 7.84, "resistivity_times_mean_free_path_along_best_axis_1e-16_ohm_m2": 8.85, "resistivity_times_mean_free_path_along_worst_axis_1e-16_ohm_m2": 13.5}, "structure": {"cell": {"a": 8.587, "b": 3.757, "c": 6.095, "beta": 95.97}, "sites": [["Cu", "4i", 0.1459, 0, 0.4346], ["Ag", "2a", 0, 0, 0], ["Zn", "4i", 0.4264, 0, 0.306], ["Al", "4i", 0.2855, 0, 0.8352]], "relaxed_in": "r²SCAN", "starting_structure": "a calculated one from the Alexandria database"}, "ground_state": {"method": "r²SCAN", "program": "dft", "energy_above_hull_meV_per_atom": 112, "magnetic_order": "none"}, "notes_on_the_results": {"notes": ["The plasma frequency is 7.84 eV along b, 7.72 at 9° from the normal to the ab plane and 6.25 at 9° from a, with a root mean square of 7.31. On their own k-mesh, these sums have 0.27 states per eV and atom at the Fermi level.", "The resistivity times λ is 8.85 × 10⁻¹⁶ Ω m² at 13° from the normal to the ab plane, 9.24 along b and 13.5 at 13° from a, with a harmonic mean of 10.2."]}, "run_times": {"this_property": ["r²SCAN single point with band energies, 5 runs (7 atoms, 576 k-points): from 12 s (bands at 216 k-points) to 20 s (bands at 1,614 k-points) on 16 vCPUs (Intel Xeon), summing to 75 s.", "BoltzTraP2, band interpolation and Boltzmann transport, 3 runs (7 atoms, 5 bands): from 10 s (216 irreducible k-points) to 16 s (1,614 irreducible k-points) on 4 vCPUs (AMD EPYC), summing to 36 s.", "Together these used 22 vCPU-minutes."]}}